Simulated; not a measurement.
{"formula": "CaSiF6", "space_group": "R-3", "property": "relaxed structure and formation energy", "method": {"name": "r²SCAN", "program": "dft", "known_error": "On oxides and halides in our tests, it missed measured formation enthalpies by 0.07 eV per atom and volumes by 1% on average. Its competing phases and elements may have used one too. Put on one zero, their energies agreed within 0.13 meV per atom in nine of ten, but about one magnetic run in fifty ended in another state."}, "notes": ["A learned potential took the relaxation's first steps, and DFT finished it. No distortion of lower symmetry was looked for, except any that an order of spins or orbitals brings, so the crystal may be unstable against one.", "The hull is built from a list of measured and predicted phases of these elements, in the same method. Most of those were relaxed by a learned potential and then loosely by DFT, which in a few left the potential's cell as it was.", "The formation energy is relative to fcc Ca, diamond Si and F₂ molecules.", "The gap of a halide in r²SCAN is typically 25 to 35% too narrow, by our tests."], "structure": {"cell": {"a": 5.217, "c": 13.742}, "sites": [["Ca", "3a", 0, 0, 0], ["Si", "3b", 0, 0, 0.5], ["F", "18f", 0.0322, 0.2793, 0.5712]], "relaxed_in": "r²SCAN", "before_relaxation": {"source": "a guess, made by putting other elements into another crystal's structure, and relaxing or resizing it with learned potentials", "space_group": "R-3", "cell": {"a": 5.39, "c": 13.334}, "sites": [["Ca", "3a", 0, 0, 0], ["Si", "3b", 0, 0, 0.5], ["F", "18f", 0.0468, 0.2771, 0.5731]]}}, "values": {"formation_energy_eV_per_atom": -3.77, "energy_above_hull_meV_per_atom": 0, "cohesive_energy_eV_per_atom": 5.27, "band_gap_eV": 8.74, "gap_is_direct": false, "least_direct_gap_eV": 8.78, "density_g_per_cm3": 2.8, "volume_Å3_per_atom": 13.5, "magnetic_order": "none", "dimensions_of_bonding": 3, "is_polar": false, "nearest_neighbours_Å": {"Si–F": 1.69, "Ca–F": 2.26}, "neighbours": {"Ca": "6 F at 2.26 Å [CaF₆ octahedron]", "Si": "6 F at 1.69 Å [SiF₆ octahedron]", "F": "1 Si at 1.69 Å and 1 Ca at 2.26 Å"}, "shortest_distances_of_other_pairs_Å": {"Ca–Si": 3.78}, "lowest_mixture_of_other_formulas": [{"formula": "SiF4", "space_group": "I-43m", "share_of_atoms": 0.625, "formation_energy_eV_per_atom": -3.381, "structure_is_from": "the Materials Project"}, {"formula": "CaF2", "space_group": "Fm-3m", "share_of_atoms": 0.375, "formation_energy_eV_per_atom": -4.245, "structure_is_from": "the Materials Project"}], "energy_above_that_mixture_meV_per_atom": -65}, "measured": ["Measured on CaSiF6 (phase not stated): density 2.662 g/cm³ (290.7 K).", "Measured on CaSiF6 (phase not stated): density 2.66 g/cm³ (291 K).", "Measured on CaSiF6 (tetragonal): formation enthalpy -2824 kJ/mol (298.15 K)."], "notes_on_the_results": {"notes": ["Through its 6 F, Ca shares corners with 6 Si. Through its 6 F, Si shares corners with 6 Ca.", "Another structure of this formula, one built by analogy with a form of CaSnF₆, in space group Fm-3m, lies 5 meV per atom above the crystal, which counts as a tie, and its volume is about 13% larger.", "No moments survive from a start with parallel spins.", "The band gap is indirect, from the zone-boundary point k = (0.5, 0, 0.5) to Γ. The least direct gap lies at Γ. Here k is in the reciprocal axes of the conventional cell."]}, "run_times": {"relaxation_and_ground_state": ["The learned potential PET-MAD, first guess at the structure, which DFT may not use (8 atoms): 9 s on 4 vCPUs (Intel Xeon).", "r²SCAN single point, 2 runs (8 atoms): 6 s (7×7×7 k-mesh) and 7 s (98 k-points, spin-polarised) on 4 vCPUs (AMD EPYC).", "r²SCAN relaxation (8 atoms, 98 k-points, 8 steps): 10 s on 4 vCPUs (AMD EPYC).", "r²SCAN single point with band energies, 2 runs (8 atoms, 98 k-points): 9 s (bands at 91 k-points) and 9 s (bands at 25 k-points) on 4 vCPUs (AMD EPYC).", "Together these used 3.3 vCPU-minutes."]}}